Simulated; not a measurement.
{"formula": "Sc12Cu5Sn", "space_group": "Immm", "property": "electric field gradients and quadrupole couplings", "method": {"name": "r²SCAN", "program": "dft", "known_error": "In our tests on 74 crystals, none a known magnet or with a U, 83 quadrupole couplings lay typically 10% from the measured ones, but small ones can be far off, and in four salts with nearly degenerate d orbitals Fe's Mössbauer splittings were mostly 1.6 to 3 times too large."}, "notes": ["The gradients are for atoms at rest. Vzz is the tensor's principal value of largest size. A coupling is the size of eQVzz/h, for the isotope's tabulated quadrupole moment Q (Stone, IAEA, INDC(NDS)-0833, 2021). A site's number counts its element's sites in the structure's order.", "Spin–orbit coupling is left out, which can move the gradients at and beside Sn. In our tests it moved some heavy elements' by next to nothing, and Bi's in Bi₂Se₃ by over half.", "The gradients are those of the magnetic state, whose order, uneven filling of the orbitals or slight distortion can give a site a gradient or an asymmetry that the structure's symmetry forbids. Where it makes a site's atoms differ, the largest is given. An NQR line leaves out the hyperfine field of that order, which would split it."], "caution": "Some of these results are doubtful; see the notes after them.", "values": {"sites": {"Sc1": {"Vzz_1e21_V_per_m2": -0.67, "asymmetry": 0.24, "isotope": "45Sc", "quadrupole_coupling_size_MHz": 3.56, "highest_NQR_line_MHz": 0.759}, "Sc2": {"Vzz_1e21_V_per_m2": -1.92, "asymmetry": 0.65, "isotope": "45Sc", "quadrupole_coupling_size_MHz": 10.2, "highest_NQR_line_MHz": 2.09}, "Sc3": {"Vzz_1e21_V_per_m2": -3.58, "asymmetry": 0.57, "isotope": "45Sc", "quadrupole_coupling_size_MHz": 19.0, "highest_NQR_line_MHz": 3.94}, "Cu1": {"Vzz_1e21_V_per_m2": -2.59, "asymmetry": 0.18, "Vzz_axis": "along b", "isotope": "63Cu", "quadrupole_coupling_size_MHz": 13.8, "highest_NQR_line_MHz": 6.93}, "Cu2": {"Vzz_1e21_V_per_m2": 8.33, "asymmetry": 0.69, "Vzz_axis": "along c", "isotope": "63Cu", "quadrupole_coupling_size_MHz": 44.3, "highest_NQR_line_MHz": 23.8}, "Cu3": {"Vzz_1e21_V_per_m2": -4.35, "asymmetry": 0.04, "Vzz_axis": "along a", "isotope": "63Cu", "quadrupole_coupling_size_MHz": 23.1, "highest_NQR_line_MHz": 11.6}, "Sn": {"Vzz_1e21_V_per_m2": 5.94, "asymmetry": 0.66}}}, "structure": {"cell": {"a": 8.874, "b": 8.925, "c": 9.344}, "sites": [["Sc", "8l", 0, 0.2933, 0.3182], ["Sc", "8m", 0.1998, 0, 0.2237], ["Sc", "8n", 0.1807, 0.2821, 0], ["Cu", "2a", 0, 0, 0], ["Cu", "4e", 0.3626, 0, 0], ["Cu", "4j", 0.5, 0, 0.3717], ["Sn", "2c", 0.5, 0.5, 0]], "relaxed_in": "r²SCAN", "starting_structure": "a calculated one from the Alexandria database"}, "ground_state": {"method": "r²SCAN", "program": "dft", "energy_above_hull_meV_per_atom": 27, "magnetic_order": "ferromagnetic", "kind_of_order_is_decided_in_this_method": false}, "notes_on_the_results": {"notes": ["By Löwdin's projections, Cu1's d orbitals hold 9.69 electrons, and dxy + dx²−y² − (dxz + dyz)/2 − dz² is 0.00, with z along the axis of Vzz; Cu2's d orbitals hold 9.65 electrons, and dxy + dx²−y² − (dxz + dyz)/2 − dz² is +0.02, with z along the axis of Vzz; Cu3's d orbitals hold 9.65 electrons, and dxy + dx²−y² − (dxz + dyz)/2 − dz² is −0.02, with z along the axis of Vzz. These counts move charge from anions to cations, so they compare only between sites with like neighbours, and to about 0.03 electron. A positive imbalance makes Vzz more positive, but uneven p orbitals, which aren't counted, often outweigh it.", "At Sc1, Sc2, Sc3 and Sn, a coarser mesh of k-points may change the gradient by up to a quarter, or by 0.04 × 10²¹ V/m² where it is small.", "The remaining notes are on the crystal's structure and ground state.", "The magnetic order is undecided, since the lowest states are too close to rank with confidence. DFT often gives a metal weak moments that the real one lacks, so this one's may not be real."]}, "run_times": {"this_property": ["r²SCAN single point with electric field gradients, 2 runs (18 atoms, spin-polarised): 59 s (256 k-points) and 98 s (500 k-points) on 16 vCPUs (AMD EPYC).", "r²SCAN single point (18 atoms, 256 k-points, spin-polarised): 91 s on 16 vCPUs (AMD EPYC).", "Together these used 66 vCPU-minutes."]}}